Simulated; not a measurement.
{"property": "hyperfine couplings of a paramagnetic defect, as ESR and ENDOR would see them", "host": "monoclinic HfO₂", "formula": "HfO2", "defect": "an interstitial Mo", "symbol": "Mo_i", "charge": 3, "spin_S": "1/2", "method": "Every coupling is calculated by DFT, and not measured, in the plane-wave PAW program VASP 6.6.1 (a patched build), with the tensors as in Szász, Hornos, Marsman and Gali (Phys. Rev. B 88, 075202). Each is under its method's name: the screened hybrid HSE06; DD-PBE0, an unscreened hybrid with a share of 1/ε∞ = 0.22 of exact exchange (with ε∞ from r²SCAN in our DFT code); the meta-GGA r²SCAN; or the GGA PBEsol. With less exact exchange a trapped carrier tends to spread further. The cell has 144 sites, on r²SCAN's lattice from our DFT code, with the Γ point alone, a cutoff of 400 eV and the PAW files Hf_sv, Mo_sv_GW and O. The starting structure and the spin came from an earlier search over sites, shapes and spins, in r²SCAN and HSE06 in our DFT code. HSE06 relaxed it at that spin, aiming at forces under 0.05 eV/Å. Each method was then made self-consistent at that one structure and spin, from HSE06's orbitals. The contact term includes VASP's perturbative term for the core's polarisation at Mo and O, which VASP finds with a GGA's potential in every method. It leaves out the frozen core's polarisation at Hf. No quadrupole coupling is given for Hf, as the field gradient there depends too much on the PAW file or on spin–orbit coupling. The calculation is scalar-relativistic, with no spin–orbit coupling, and so has no g shift and no orbital term. It has no vibrations either. Nuclear spins, moments and abundances are from EasySpin's table, after Stone (IAEA INDC(NDS)-0658 and 0650).", "lab_check": "For transition-metal guests' own nuclei, the method missed its check against 28 measured couplings: HSE06's median error in a coupling's size was 39%, with 8 within 30%. DD-PBE0's was 39%, r²SCAN's 51% and PBEsol's 48%. Even the 16 d³ and d⁵ ions of V to Fe, which have little orbital moment, were all too small in size in HSE06, by 30 to 57%. The 5 d⁷ and d⁸ ions of Co, Ni and Cu, whose orbital term is left out, were all too large, by 15 to 216%. For nuclei other than transition-metal guests' own, the method passed its check against 73 measured couplings of 45 centres: HSE06's median error in a coupling's size was 7%, with 65 within 30%. DD-PBE0's was 7%, r²SCAN's 10% and PBEsol's 19%. HSE06's median error in 16 measured quadrupole couplings' sizes was 8%, and 58 of 71 centres had the point group of their source's model. Signs weren't checked, and many of the measured values were read from abstracts or from others' tables. Another 8 measured centres have no finished calculation.", "known_error": "In tests in HSE06 on a few centres, the largest coupling of the atom with the most spin changed by up to 7% in a cell twice as large (5 centres, in SiC, AlN, Si₃N₄ and HfO₂), by up to 3% with a higher cutoff and finer grids (9 centres), and by under 1% when relaxed further (10). In the first two of those tests, weaker couplings changed by up to 11% and 6%. All of those were at the Γ point. For five more centres in smaller cells of InGaZnO₄, In₂O₃ and ZnO, three of them at a mean-value point, the higher cutoff and finer grids changed none by over 4%. In narrower gaps the spin reaches further, and the errors are larger: for Se⁺ in Si, in PBEsol, 512 sites on a mesh changed the nearest Si's coupling by about 20%, and a weaker one by over a factor of two. Each PAW file was tested on a few small radicals or free ions, against all-electron X2C in PySCF in the same functional, with the coupling's operator by our own code. Each isotope below has VASP's error in a for the worst test with s-like spin, and for the worst with pure p or d spin, whose a comes from polarisation alone, where there was such a test. Those errors are percentages of the all-electron HSE06 value, and a positive one lies on the side away from zero. With p or d spin, much of r²SCAN's and PBEsol's difference from HSE06 in a is this error in the core's treatment, so b and the atoms' spins compare the functionals more fairly. The field gradients weren't tested in that way. Quadrupole couplings of B, Zn, Ga, Ge and In may be somewhat off. Searching 47 defects again, with three times the random moves, found a state that was over 0.1 eV lower at 5 of their 154 stable charges (3%), all in oxides.", "definitions": "Couplings are for H = S·A·I, with the state's whole spin S, and include the sign of the isotope's magnetic moment. The isotropic part a is the contact term. The axial part b is half of the dipolar principal value of largest size, so an axial tensor has a + 2b along its axis and a − b across it. At g = 2, 28.0 MHz splits a line by 1 mT. Vzz is the electric field gradient's principal value of largest size, and η is |Vxx − Vyy|/|Vzz|. In the methods other than HSE06, b and Vzz are from the principal values whose axes lie nearest to HSE06's. An atom's spin is the net spin, in electrons, of all the space that is nearer to it than to any other atom, so a vacancy's is shared among its neighbours. The parts by angular momentum are those within its PAW sphere, which misses much of a diffuse orbital and can take in some of a neighbour's. Places are in Å from the defect's middle. They and the axes are in the Cartesian frame of the primitive cell below. A small v is a vacancy.", "notes": ["Spin lies in the d shell of Mo. Except in high-spin d⁵ and octahedral d³, the missing orbital term can change its couplings by up to a factor of three, or even their sign."], "structure_in_HSE06": {"in_words": "One Mo lies between the sites, with 7 O at 2.03 to 2.29 Å and 1 Hf at 2.50 Å.", "atoms_as_element_x_y_z_spin": ["Mo 0.00 0.00 0.00 0.71", "O 0.81 -1.17 -1.45 0.04", "O 1.25 1.54 -0.48 0.05", "O -1.53 1.20 0.63 0.04", "O 0.33 -1.76 1.07 0.03", "O 0.71 0.62 1.93 0.02", "O -0.91 0.90 -1.74 0.01", "O -1.88 -1.28 0.27 0.01", "Hf -1.12 -0.41 2.20 -0.01", "Hf -0.51 -2.71 -0.75 0.00", "Hf 2.60 0.01 -1.25 0.05", "Hf -0.52 2.79 -0.71 0.00"]}, "spin_on_all_atoms_by_element": {"HSE06": {"Hf": 0.05, "Mo": 0.71, "O": 0.24}, "DD-PBE0": {"Hf": 0.06, "Mo": 0.7, "O": 0.24}, "r²SCAN": {"Hf": 0.06, "Mo": 0.68, "O": 0.26}, "PBEsol": {"Hf": 0.09, "Mo": 0.62, "O": 0.29}}, "isotopes": {"⁹⁵Mo": {"I": "5/2", "γ/2π_MHz/T": -2.788, "Q_barn": -0.022, "natural_abundance_percent": 15.92, "tests_on_radicals": {"with pure d spin": {"all_electron_a_in_HSE06_MHz": 182, "VASP's_error_percent": {"HSE06": -7, "r²SCAN": -14, "PBEsol": -7}}}}, "¹⁷O": {"I": "5/2", "γ/2π_MHz/T": -5.774, "Q_barn": -0.0256, "natural_abundance_percent": 0.038, "tests_on_radicals": {"with s-like spin": {"all_electron_a_in_HSE06_MHz": -275, "VASP's_error_percent": {"HSE06": 3, "r²SCAN": 15, "PBEsol": 6}}, "with pure p spin": {"all_electron_a_in_HSE06_MHz": -58.8, "VASP's_error_percent": {"HSE06": 5, "r²SCAN": 69, "PBEsol": 19}}, "VASP's_error_in_b_in_HSE06_percent": 2}}, "¹⁷⁷Hf": {"I": "7/2", "γ/2π_MHz/T": 1.728, "Q_barn": 3.37, "natural_abundance_percent": 18.6, "tests_on_radicals": {"with pure d spin": "none", "with s-like spin": {"all_electron_a_in_HSE06_MHz": 511, "VASP's_error_percent": {"HSE06": 10, "r²SCAN": 10, "PBEsol": 12}}, "VASP's_error_in_b_in_HSE06_percent": -7}}}, "about_the_shells": "No symmetry was imposed on the runs. The approximate point group has those of the crystal's operations that keep the nearby atoms within 0.07 Å (0.2 Å in a flexible network, if its bonds match), and the main spins and their couplings within 15%, in HSE06 or on a mesh if one was run. Spins and tensors are averaged over it, since the supercell and its k-point often have less symmetry than the defect. Where they split like nuclei by more than that, the group found is too low. A shell is the nuclei of one element that lie about as far from the defect's middle and whose principal values match within about 5% of the largest, by symmetry or by chance. Its values are their mean, and its place, neighbours and axis are those of one of them. Only the defect's own atoms, those with the most spin and the most strongly coupled are given, and none that lies nearly as close to the defect's image in the next cell. The values are for one frozen structure, whose spin can be gathered on fewer atoms than ESR finds. A real centre that hops or tunnels between like distortions shows their average, and one on another of the host's sites may differ.", "approximate_point_group": "C1", "shells": [{"nucleus": "⁹⁵Mo", "count": 1, "role": "the defect's own and the one with the most spin in HSE06", "place_Å": "0.00 0.00 0.00", "neighbours": "7 O at 2.03 to 2.29 Å and 1 Hf at 2.50 Å", "spin_on_each_atom": {"HSE06": 0.709, "DD-PBE0": 0.701, "r²SCAN": 0.682, "PBEsol": 0.617}, "spin_in_its_sphere_in_HSE06": {"s": 0.004, "p": 0.004, "d": 0.616}, "isotropic_a_MHz": {"HSE06": 48.8, "DD-PBE0": 49.3, "r²SCAN": 37.2}, "core's_part_of_a_in_HSE06_MHz": 14.5, "axial_b_MHz": {"HSE06": -25.5, "DD-PBE0": -25.5, "r²SCAN": -23.0, "PBEsol": -25.1}, "principal_values_in_HSE06_MHz": [95.5, 53.1, -2.12], "quadrupole_coupling_eQVzz/h_MHz": {"HSE06": -9.05, "DD-PBE0": -9.0, "r²SCAN": -8.55, "PBEsol": -8.49}, "η_in_HSE06": 1.0}, {"nucleus": "¹⁷O", "count": 1, "place_Å": "1.25 1.54 -0.48", "from_the_nearest_atom_with_the_most_spin_Å": 2.04, "neighbours": "1 Mo at 2.04 Å and 3 Hf at 2.17 to 2.18 Å", "spin_on_each_atom": {"HSE06": 0.052, "DD-PBE0": 0.053, "r²SCAN": 0.056, "PBEsol": 0.06}, "spin_in_its_sphere_in_HSE06": {"p": 0.022}, "isotropic_a_MHz": {"HSE06": -1.46, "DD-PBE0": -1.36, "r²SCAN": -5.04, "PBEsol": 0.12}, "core's_part_of_a_in_HSE06_MHz": 4.09, "axial_b_MHz": {"HSE06": -7.97, "DD-PBE0": -8.0, "r²SCAN": -7.89, "PBEsol": -8.05}, "principal_values_in_HSE06_MHz": [-17.4, 8.71, 4.32], "axis_of_b_in_HSE06": "0.86 -0.50 0.10", "quadrupole_coupling_eQVzz/h_MHz": {"HSE06": 3.06, "DD-PBE0": 3.06, "r²SCAN": 3.04, "PBEsol": 3.0}, "η_in_HSE06": 0.89}, {"nucleus": "¹⁷O", "count": 1, "place_Å": "-1.53 1.20 0.63", "from_the_nearest_atom_with_the_most_spin_Å": 2.04, "neighbours": "1 Mo at 2.04 Å and 4 Hf at 2.13 to 2.50 Å", "spin_on_each_atom": {"HSE06": 0.041, "DD-PBE0": 0.042, "r²SCAN": 0.043, "PBEsol": 0.046}, "spin_in_its_sphere_in_HSE06": {"s": 0.001, "p": 0.022}, "isotropic_a_MHz": {"HSE06": -4.75, "DD-PBE0": -4.62, "r²SCAN": -8.26, "PBEsol": -3.26}, "core's_part_of_a_in_HSE06_MHz": 3.93, "axial_b_MHz": {"HSE06": -6.03, "DD-PBE0": -6.05, "r²SCAN": -6.14, "PBEsol": -6.25}, "principal_values_in_HSE06_MHz": [-16.8, 1.75, 0.8], "axis_of_b_in_HSE06": "0.24 0.82 0.53", "quadrupole_coupling_eQVzz/h_MHz": {"HSE06": -2.91, "DD-PBE0": -2.9, "r²SCAN": -2.9, "PBEsol": -2.82}, "η_in_HSE06": 0.84}, {"nucleus": "¹⁷O", "count": 1, "place_Å": "0.33 -1.76 1.07", "from_the_nearest_atom_with_the_most_spin_Å": 2.09, "neighbours": "1 Mo at 2.09 Å, 3 Hf at 2.10 to 2.28 Å and 1 O at 2.40 Å", "spin_on_each_atom": {"HSE06": 0.029, "DD-PBE0": 0.03, "r²SCAN": 0.032, "PBEsol": 0.035}, "spin_in_its_sphere_in_HSE06": {"s": 0.001, "p": 0.013}, "isotropic_a_MHz": {"HSE06": -4.88, "DD-PBE0": -4.84, "r²SCAN": -7.45, "PBEsol": -4.18}, "core's_part_of_a_in_HSE06_MHz": 2.36, "axial_b_MHz": {"HSE06": -4.85, "DD-PBE0": -4.88, "r²SCAN": -4.89, "PBEsol": -5.23}, "principal_values_in_HSE06_MHz": [-14.6, -1.36, 1.31], "axis_of_b_in_HSE06": "0.80 -0.31 0.50", "quadrupole_coupling_eQVzz/h_MHz": {"HSE06": -3.42, "DD-PBE0": -3.42, "r²SCAN": -3.45, "PBEsol": -3.4}, "η_in_HSE06": 0.41}, {"nucleus": "¹⁷O", "count": 1, "place_Å": "0.81 -1.17 -1.45", "from_the_nearest_atom_with_the_most_spin_Å": 2.03, "neighbours": "1 Mo at 2.03 Å and 3 Hf at 2.14 to 2.22 Å", "spin_on_each_atom": {"HSE06": 0.036, "DD-PBE0": 0.036, "r²SCAN": 0.037, "PBEsol": 0.04}, "spin_in_its_sphere_in_HSE06": {"p": 0.014}, "isotropic_a_MHz": {"HSE06": -1.45, "DD-PBE0": -1.39, "r²SCAN": -4.03, "PBEsol": -0.14}, "core's_part_of_a_in_HSE06_MHz": 2.57, "axial_b_MHz": {"HSE06": -5.52, "DD-PBE0": -5.51, "r²SCAN": -5.39, "PBEsol": -5.33}, "principal_values_in_HSE06_MHz": [-12.5, 5.64, 2.49], "axis_of_b_in_HSE06": "1.00 -0.02 -0.01", "quadrupole_coupling_eQVzz/h_MHz": {"HSE06": -2.28, "DD-PBE0": -2.29, "r²SCAN": -2.32, "PBEsol": -2.29}, "η_in_HSE06": 0.88}, {"nucleus": "¹⁷⁷Hf", "count": 1, "place_Å": "2.60 0.01 -1.25", "from_the_nearest_atom_with_the_most_spin_Å": 2.89, "neighbours": "7 O at 2.06 to 2.21 Å", "spin_on_each_atom": {"HSE06": 0.045, "DD-PBE0": 0.047, "r²SCAN": 0.05, "PBEsol": 0.06}, "spin_in_its_sphere_in_HSE06": {"p": 0.001, "d": 0.032}, "isotropic_a_MHz": {"HSE06": -7.96, "DD-PBE0": -7.63, "r²SCAN": -9.67, "PBEsol": -3.82}, "axial_b_MHz": {"HSE06": 2.06, "DD-PBE0": 2.12, "r²SCAN": 2.13, "PBEsol": 2.57}, "principal_values_in_HSE06_MHz": [-10.8, -9.21, -3.84], "axis_of_b_in_HSE06": "-0.49 -0.27 0.83"}, {"nucleus": "¹⁷⁷Hf", "count": 1, "place_Å": "1.99 -3.00 1.43", "from_the_nearest_atom_with_the_most_spin_Å": 3.87, "neighbours": "7 O at 2.04 to 2.25 Å", "spin_on_each_atom": {"HSE06": 0.003, "DD-PBE0": 0.003, "r²SCAN": 0.003, "PBEsol": 0.004}, "spin_in_its_sphere_in_HSE06": {"d": 0.002}, "isotropic_a_MHz": {"HSE06": 8.87, "DD-PBE0": 9.05, "r²SCAN": 9.28, "PBEsol": 10.4}, "axial_b_MHz": {"HSE06": 0.67, "DD-PBE0": 0.69, "r²SCAN": 0.69, "PBEsol": 0.87}, "principal_values_in_HSE06_MHz": [10.2, 8.24, 8.15], "axis_of_b_in_HSE06": "0.77 -0.62 0.12"}, {"nucleus": "¹⁷O", "count": 1, "place_Å": "0.71 0.62 1.93", "from_the_nearest_atom_with_the_most_spin_Å": 2.15, "neighbours": "3 Hf at 2.12 to 2.38 Å and 1 Mo at 2.15 Å", "spin_on_each_atom": {"HSE06": 0.022, "DD-PBE0": 0.023, "r²SCAN": 0.025, "PBEsol": 0.028}, "spin_in_its_sphere_in_HSE06": {"p": 0.008}, "isotropic_a_MHz": {"HSE06": -0.54, "DD-PBE0": -0.57, "r²SCAN": -2.71, "PBEsol": -0.43}, "core's_part_of_a_in_HSE06_MHz": 1.46, "axial_b_MHz": {"HSE06": -3.63, "DD-PBE0": -3.65, "r²SCAN": -3.73, "PBEsol": -3.89}, "principal_values_in_HSE06_MHz": [-7.81, 4.42, 1.76], "axis_of_b_in_HSE06": "0.89 -0.46 -0.02", "quadrupole_coupling_eQVzz/h_MHz": {"HSE06": -3.91, "DD-PBE0": -3.9, "r²SCAN": -3.86, "PBEsol": -3.87}, "η_in_HSE06": 0.79}], "agreement_between_methods": {"about": "Each is against HSE06. The overlap is 1 − Σ|s − s′|/Σ(|s| + |s′|) over all atoms, and is 1 where their spins are the same. The counts and the mean are over the shells above that have a principal value of 5 MHz or more in HSE06, and the mean is of the changes' sizes, in the principal value whose axis lies nearest to that of HSE06's largest. DD-PBE0 has nearly HSE06's share of exact exchange in this host, so their agreement is little test.", "DD-PBE0": {"overlap_of_the_atoms'_spins": 0.99, "shells_with_the_same_sign_of_a": "8 of 8", "same_strongest_shell": true, "mean_change_in_the_largest_principal_value_percent": 1}, "r²SCAN": {"overlap_of_the_atoms'_spins": 0.97, "shells_with_the_same_sign_of_a": "8 of 8", "same_strongest_shell": true, "mean_change_in_the_largest_principal_value_percent": 18}, "PBEsol": {"overlap_of_the_atoms'_spins": 0.91, "shells_with_the_same_sign_of_a": "7 of 8", "same_strongest_shell": true, "mean_change_in_the_largest_principal_value_percent": 14}}, "host_crystal": {"space_group": "P2_1/c", "primitive_cell_Å": ["5.1136 0.0000 -0.0068", "0.0000 5.1816 0.0000", "-0.8647 0.0000 5.2237"], "supercell_matrix": [[-1, 2, -1], [1, 2, 1], [2, -1, -1]], "nearest_image_Å": 12.4}, "run_times": ["a rough start in PBEsol or PBEsol+U, an HSE06 relaxation, and the couplings in HSE06 and then in the three other methods, in VASP (145 atoms): 12,053 s on 16 vCPUs (AMD EPYC)."]}